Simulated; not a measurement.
{"formula": "Ba4Th3PuN8", "space_group": "R-3m", "property": "electric field gradients and quadrupole couplings", "method": {"name": "r²SCAN", "program": "dft", "known_error": "In our tests on 74 crystals, none a known magnet or with a U, 83 quadrupole couplings lay typically 10% from the measured ones, but small ones can be far off, and in four salts with nearly degenerate d orbitals Fe's Mössbauer splittings were mostly 1.6 to 3 times too large."}, "notes": ["The gradients are for atoms at rest. Vzz is the tensor's principal value of largest size. A coupling is the size of eQVzz/h, for the isotope's tabulated quadrupole moment Q (Stone, IAEA, INDC(NDS)-0833, 2021). A site's number counts its element's sites in the structure's order.", "Spin–orbit coupling is left out, which can move the gradients at and beside Th and Pu. In our tests it moved some heavy elements' by next to nothing, and Bi's in Bi₂Se₃ by over half.", "We haven't compared a gradient at Th with measurement, so the known error doesn't cover it.", "The gradients are those of the magnetic state, whose order, uneven filling of the orbitals or slight distortion can give a site a gradient or an asymmetry that the structure's symmetry forbids. Where it makes a site's atoms differ, the largest is given. An NQR line leaves out the hyperfine field of that order, which would split it.", "The remaining notes are on the crystal's structure and ground state.", "A partly filled 5f shell has several states in r²SCAN, and a calculation can end in one that is up to 0.1 eV per atom above the lowest, with another gap and another ranking of the magnetic orders. In our tests, r²SCAN's volumes for metals with moments on plutonium ran from 6% too small to 10% too large.", "The ground state's moments on plutonium are the spins alone, without the orbital moments that spin–orbit coupling brings. The real moments on plutonium, and their order, may be quite different, and in many such metals they vanish.", "DFT can miss strong correlation in the 5f bands of plutonium, so the real states at the Fermi level may be quite different.", "r²SCAN can give a metal moments that are too large, or that the real one lacks, and can choose the wrong order."], "caution": "Some of these results are doubtful; see the notes after them.", "structure": {"cell": {"a": 7.488, "c": 19.243}, "sites": [["Ba", "3a", 0, 0, 0], ["Ba", "9e", 0.5, 0, 0], ["Th", "9d", 0.5, 0, 0.5], ["Pu", "3b", 0, 0, 0.5], ["N", "6c", 0, 0, 0.231], ["N", "18h", 0.1631, 0.8369, 0.5642]], "relaxed_in": "r²SCAN", "starting_structure": "a calculated one from the Alexandria database"}, "values": {"sites": {"Ba1": {"Vzz_1e21_V_per_m2": -17.4, "asymmetry": 0.0, "isotope": "137Ba", "quadrupole_coupling_size_MHz": 99.1, "highest_NQR_line_MHz": 49.6}, "Ba2": {"Vzz_1e21_V_per_m2": -21.8, "asymmetry": 0.09, "isotope": "137Ba", "quadrupole_coupling_size_MHz": 124, "highest_NQR_line_MHz": 62.3}, "Th": {"Vzz_1e21_V_per_m2": 44.3, "asymmetry": 0.09, "isotope": "229Th", "quadrupole_coupling_size_MHz": 3330, "highest_NQR_line_MHz": 997}, "Pu": {"Vzz_1e21_V_per_m2": null}, "N1": {"Vzz_1e21_V_per_m2": 1.22, "asymmetry": 0.0, "Vzz_axis": "along c", "isotope": "14N", "quadrupole_coupling_size_MHz": 0.605, "highest_NQR_line_MHz": 0.454}, "N2": {"Vzz_1e21_V_per_m2": 1.18, "asymmetry": 0.92, "Vzz_axis": "at 26° to its shortest bond (to Pu)", "isotope": "14N", "quadrupole_coupling_size_MHz": 0.585, "highest_NQR_line_MHz": 0.573}}}, "ground_state": {"method": "r²SCAN", "program": "dft", "energy_above_hull_meV_per_atom": 47, "magnetic_order": "ferromagnetic", "kind_of_order_is_decided_in_this_method": false}, "notes_on_the_results": {"notes": ["In 10²¹ V/m², Vzz comes out as +31.7 (asymmetry 0.00) at Pu. That isn't given as a value, since the f shell may be partly filled, and this calculation can't be relied on for which of its orbitals are filled.", "By Löwdin's projections, N1's p orbital along the axis of Vzz holds 1.36 electrons, and the two across it 1.39 each on average; N2's p orbital along the axis of Vzz holds 1.35 electrons, and the two across it 1.38 each on average. These counts move charge from anions to cations, so they compare only between sites with like neighbours, and to about 0.03 electron. In our tests an imbalance of under 0.2 electron followed the gradient poorly.", "At Ba1, Ba2 and Th, a coarser mesh of k-points may change the gradient by up to a quarter, or by 0.04 × 10²¹ V/m² where it is small.", "Where the asymmetry is near 1, Vzz's sign and axis say little.", "The remaining notes are on the crystal's structure and ground state.", "The magnetic order is undecided, since the lowest states are too close to rank with confidence.", "The ground state's bands, in r²SCAN, touch or overlap only slightly, and that functional can close a real gap."]}, "run_times": {"this_property": ["r²SCAN single point with electric field gradients, 2 runs (16 atoms, spin-polarised): 34 s (9×9×9 k-mesh) and 51 s (7×7×7 k-mesh) on 16 vCPUs.", "r²SCAN single point (16 atoms, 784 k-points, spin-polarised): 1.9 min on 16 vCPUs (Intel Xeon).", "Together these used 54 vCPU-minutes."]}}